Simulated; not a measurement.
{"formula": "ScCu5Ga2", "space_group": "P4/mmm", "property": "orbital make-up of the electronic states", "method": {"name": "r²SCAN, with Löwdin's projections of the states", "program": "our DFT code", "known_error": "In our tests on 61 crystals, our DFT code and VASP agreed within 0.05 eV on a centre and 1 point on a share nine times in ten, but another choice of orbitals often changes a share by 10 to 60% of itself, and typically moves a centre by 0.1 eV, or by 0.3 for an early metal's d and 0.7 for a metal's p."}, "notes": ["Our DFT code projects the states on free atoms' orbitals, made orthogonal by Löwdin's method, and our own script averages over energy, so counts and shares are approximate.", "A shell's centre is the mean energy of the middle 80% of its filled states, over all its element's atoms, and its marks are the means around their 10% and 90% points. Its count includes its share of the bonds, so a formally empty shell has one too.", "Energies are from the Fermi level, and states are counted down to −12 eV, or −17 for Sc 3d, Ga 4s and Ga 4p. A shell may have gaps between its marks, so its centre is a mean and needn't be a level. Weight in a distant band can pull a mark far out, and the centre too.", "Densities of states are of both spins, and are converged to about 5%, except beside narrow peaks and in dips. Those at the Fermi level are averaged over about 0.1 eV, so beside a steep edge they take in its tail.", "The rest of the states lies in shells that aren't named, such as most elements' outer s, or in no orbital, as between the atoms. Most metals' empty p shells aren't projected on, so their neighbours' counts and shares take in part of that weight.", "The d shell of Sc is wide enough to take in part of the neighbours' states, so its weight in the filled states and at the Fermi level can be too high."], "structure": {"cell": {"a": 4.242, "c": 5.974}, "sites": [["Sc", "1a", 0, 0, 0], ["Cu", "1d", 0.5, 0.5, 0.5], ["Cu", "4i", 0, 0.5, 0.271], ["Ga", "1b", 0, 0, 0.5], ["Ga", "1c", 0.5, 0.5, 0]], "relaxed_in": "r²SCAN", "starting_structure": "a calculated one from the Open Quantum Materials Database"}, "values": {"filled_shells": {"Sc 3d": {"electrons_per_atom": 2.0, "centre_eV": -2.44, "lower_mark_eV": -6.1, "upper_mark_eV": -0.3}, "Cu 3d": {"electrons_per_atom": 9.7, "centre_eV": -3.39, "lower_mark_eV": -4.5, "upper_mark_eV": -2.2}, "Ga 4s": {"electrons_per_atom": 1.3, "centre_eV": -7.11, "lower_mark_eV": -9.4, "upper_mark_eV": -1.9}, "Ga 4p": {"electrons_per_atom": 3.0, "centre_eV": -3.41, "lower_mark_eV": -6.5, "upper_mark_eV": -0.6}}, "states_at_the_fermi_level_per_eV_per_atom": 0.27, "mean_states_per_eV_per_atom_in_ranges_from_the_fermi_level": {"−1.5 to 0 eV": 0.41, "−0.3 to 0 eV": 0.29, "0 to 0.3 eV": 0.27, "0 to 1.5 eV": 0.3}, "shares_at_the_fermi_level_percent": {"Ga 4p": 31, "Sc 3d": 30, "Cu 3d": 21, "Ga 4s": 3, "the rest": 15}, "states_at_the_fermi_level_per_eV_per_atom_of_its_element": {"Sc 3d": 0.64, "Cu 3d": 0.09, "Ga 4s": 0.036, "Ga 4p": 0.34}}, "ground_state": {"method": "r²SCAN", "program": "our DFT code", "energy_above_hull_meV_per_atom": 77, "magnetic_order": "none"}, "notes_on_the_results": {"notes": ["Within 1.5 eV of the Fermi level the density of states, per eV and atom and averaged over about 0.1 eV, is highest (0.48) at −1.05 eV. Within 1.5 eV of the Fermi level it is lowest (0.23) at +1.40 eV."]}, "run_times": {"this_property": ["Our DFT code, r²SCAN single point with density of states (8 atoms, 486 k-points, 2,816-point k-mesh for the density of states): 17 s on 16 vCPUs (AMD EPYC)."]}}